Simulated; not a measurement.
{"formula": "Rb2BaFeO4", "space_group": "I-4", "property": "relaxed structure and formation energy", "method": {"name": "r²SCAN+U (U = 2.5 eV on Fe)", "program": "dft", "known_error": "On oxides and halides with a U in our tests, it missed measured formation enthalpies by 0.03 eV per atom and volumes by 1% on average. Its competing phases and elements may have used any of our builds. Put on one zero, their energies agreed within 0.13 meV per atom in nine of ten, but about one magnetic run in fifty ended in another state."}, "notes": ["A learned potential took the relaxation's first steps, and DFT finished it. No distortion of lower symmetry was looked for, except any that an order of spins or orbitals brings, so the crystal may be unstable against one.", "The hull is built from a list of measured and predicted phases of these elements, in the same method. Most of those were relaxed by a learned potential and then loosely by DFT, which in a few left the potential's cell as it was.", "The energies of the metals with a U, and of O₂, F₂ and Cl₂, each have a shift that is fitted to measured formation enthalpies.", "A label such as Rb1 counts that element's sites, in the structure's order.", "The formation energy is relative to bcc Rb, bcc Ba, Fe's fitted energy and O₂'s fitted energy.", "Our list of phases has no other structure of this formula, so none was compared.", "Its gap is called direct or indirect in the zone of the magnetic cell, which is twice as large as the crystal's primitive cell and folds its bands.", "In our tests on oxides, the gap in r²SCAN with a U missed measured ones by 0.5 eV on average, and was about as often too wide as too narrow.", "r²SCAN+U can choose the wrong magnetic order, or give one to a crystal that really has none."], "caution": "Some of these results are doubtful; see the notes after them.", "structure": {"cell": {"a": 6.383, "c": 7.731}, "sites": [["Rb", "2a", 0, 0, 0], ["Rb", "2c", 0, 0.5, 0.25], ["Ba", "2b", 0, 0, 0.5], ["Fe", "2d", 0, 0.5, 0.75], ["O", "8g", 0.17, 0.3005, 0.6629]], "relaxed_in": "r²SCAN+U (U = 2.5 eV on Fe)", "before_relaxation": {"source": "a calculated one from the Alexandria database", "space_group": "I-4", "cell": {"a": 6.431, "c": 8.18}, "sites": [["Rb", "2a", 0, 0, 0], ["Rb", "2c", 0, 0.5, 0.25], ["Ba", "2b", 0, 0, 0.5], ["Fe", "2d", 0, 0.5, 0.75], ["O", "8g", 0.1672, 0.3016, 0.6566]]}}, "values": {"formation_energy_eV_per_atom": -1.871, "energy_above_hull_meV_per_atom": 68, "band_gap_eV": 1.68, "gap_is_direct": false, "least_direct_gap_eV": 1.76, "density_g_per_cm3": 4.51, "volume_Å3_per_atom": 19.69, "magnetic_order": "antiferromagnetic", "kind_of_order_is_decided_in_this_method": true, "net_moment_μB_per_formula_unit": 0.0, "dimensions_of_bonding": 3, "is_polar": false, "nearest_neighbours_Å": {"Fe–O": 1.8, "Ba–O": 2.54, "Rb–O": 2.77}, "neighbours": {"Rb1": "8 O (4 at 2.77 and 4 at 3.41 Å)", "Rb2": "8 O (4 at 2.93 and 4 at 3.60 Å)", "Ba": "4 O at 2.54 Å [BaO₄ tetrahedron, angles 104 to 121°]", "Fe": "4 O at 1.80 Å [FeO₄, with angles of 98 and 136°]", "O": "1 Fe at 1.80 Å, 1 Ba at 2.54 Å and 4 Rb (2 at 2.77 to 2.93 and 2 at 3.41 to 3.60 Å)"}, "shortest_distances_of_other_pairs_Å": {"Rb–Rb": 3.73, "Rb–Ba": 3.73, "Rb–Fe": 3.73, "Ba–Fe": 3.73}, "lowest_mixture_of_other_formulas": [{"formula": "RbBaFeO3", "space_group": "Cmce", "share_of_atoms": 0.75, "formation_energy_eV_per_atom": -2.186, "structure_is_by_analogy": true}, {"formula": "Rb2O2", "space_group": "Immm", "share_of_atoms": 0.25, "formation_energy_eV_per_atom": -1.199, "structure_is_from": "the Materials Project"}], "energy_above_that_mixture_meV_per_atom": 68}, "notes_on_the_results": {"notes": ["Through its 4 O, Ba shares corners with 4 Fe. Through its 4 O, Fe shares corners with 4 Ba. That count leaves out Rb.", "Occupations of the d shells' natural orbitals, out of 1 for each spin, with U = 2.5 eV on Fe: Fe, majority 0.99 × 4, 0.67 and minority 0.38, 0.27 × 2, 0.21, 0.18.", "The electrons with a U may settle in several states, and this is the lowest that a search found in this cell."]}, "run_times": {"relaxation_and_ground_state": ["The learned potential PET-OMat, first guess at the structure, which DFT may not use (8 atoms): 9 s on 4 vCPUs (Intel Xeon).", "r²SCAN+U single point, 10 runs: from 8 s (8 atoms, 4×4×4 k-mesh, light settings) to 46 s (8 atoms, 256 k-points, spin-polarised) on 4 vCPUs (Intel Xeon), summing to 3.5 min.", "r²SCAN+U single point, 2 runs (16 atoms, spin-polarised): 13 s (32 k-points, light settings) and 54 s (128 k-points) on 16 vCPUs (Intel Xeon).", "r²SCAN+U search for the lowest filling of the orbitals, 2 runs (spin-polarised, light settings): 10 s (8 atoms, 16 k-points) and 25 s (16 atoms, 12 k-points) on 4 vCPUs (Intel Xeon).", "r²SCAN+U relaxation (8 atoms, 4×4×4 k-mesh, spin-polarised, 6 steps): 29 s on 4 vCPUs (Intel Xeon).", "r²SCAN+U single point with band energies, 3 runs (16 atoms, 128 k-points, spin-polarised): from 33 s (bands at 15 k-points) to 87 s (bands at 114 k-points) on 16 vCPUs (Intel Xeon), summing to 3.0 min.", "Together these used 84 vCPU-minutes."]}}